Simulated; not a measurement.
{"formula": "Sr2Mg12Sn7", "space_group": "P-3", "property": "plasma frequency and Fermi velocity", "method": {"name": "r²SCAN", "program": "The DFT code and BoltzTraP2 26.3.1", "known_error": "In our tests on 28 metals, its plasma frequencies missed the measured ones by 13% in the median and were mostly too high, most of all in the magnets Fe and FeSn, at 1.7 and 2.6 times the measured."}, "notes": ["BoltzTraP2 interpolated the bands from 575 irreducible k-points. The sums over the Fermi surface are at 300 K, without spin–orbit coupling. The plasma frequency is Drude's, unscreened. All electrons are taken to have one mean free path λ, which isn't calculated. Correlations that make electrons heavier are left out."], "caution": "Some of these results are doubtful; see the notes after them.", "structure": {"cell": {"a": 11.663, "c": 4.597}, "sites": [["Sr", "2d", "1/3", "2/3", 0.2439], ["Mg", "6g", 0.0482, 0.4285, 0.7502], ["Mg", "6g", 0.1111, 0.2593, 0.2424], ["Sn", "1a", 0, 0, 0], ["Sn", "6g", 0.1227, 0.7061, 0.7434]], "relaxed_in": "r²SCAN", "starting_structure": "a calculated one from the Alexandria database"}, "values": {"plasma_frequency_eV": 0.65, "rms_fermi_velocity_1e5_m_per_s": 1.83, "resistivity_times_mean_free_path_1e-16_ohm_m2": 250, "lowest_plasma_frequency_eV": 0.51, "highest_plasma_frequency_eV": 0.86, "resistivity_times_mean_free_path_along_best_axis_1e-16_ohm_m2": 144, "resistivity_times_mean_free_path_along_worst_axis_1e-16_ohm_m2": 398}, "ground_state": {"method": "r²SCAN", "program": "dft", "energy_above_hull_meV_per_atom": 15, "magnetic_order": "none"}, "notes_on_the_results": {"notes": ["The plasma frequency is 0.51 eV in the ab plane and 0.86 along c, with a root mean square of 0.65. On their own k-mesh, these sums have 0.12 states per eV and atom at the Fermi level.", "The resistivity times λ is 398 × 10⁻¹⁶ Ω m² in the ab plane and 144 along c, with a harmonic mean of 250.", "In this method it has few carriers, whose number rests on a slight overlap of the bands, so these figures are only rough.", "The remaining notes are on the crystal's structure and ground state.", "Another structure of this formula, one built by analogy with a form of Sr₂Mg₁₂Pt₇, in space group P-6, lies 11 meV per atom below the crystal.", "The ground state's bands, in r²SCAN, touch or overlap only slightly, and that functional can close a real gap."]}, "run_times": {"this_property": ["r²SCAN single point with band energies, 7 runs (21 atoms, 84 k-points): from 15 s (bands at 32 k-points) to 1.8 min (bands at 575 k-points) on 16 vCPUs (AMD EPYC), summing to 6.9 min.", "BoltzTraP2, band interpolation and Boltzmann transport, 4 runs (21 atoms, 6 bands): from 2 s (32 irreducible k-points) to 4 s (575 irreducible k-points) on 4 vCPUs (AMD EPYC), summing to 11 s.", "Together these used 1.9 vCPU-hours."]}}